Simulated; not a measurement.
{"formula": "Sr2NiTeO6", "space_group": "I4/m", "property": "Bader charges", "method": {"name": "r²SCAN+U (U = 2.4 eV on Ni), with Bader's analysis of the density", "program": "our DFT code", "known_error": "In our tests on over 100 crystals, our DFT code's and VASP's mean charges of an element differed by 0.01 e in the median, and by about 0.3 e at most, in perchlorates, where our DFT code's match a calculation with all the electrons."}, "notes": ["A Bader charge is not an oxidation state: in a salt it's usually smaller, and in an alloy it also counts how the atoms share the space.", "Our own script averages the atoms' charges, and gives any maximum of the density on a bond between two like atoms of a non-metal or metalloid to those atoms.", "The values leave out spin–orbit coupling.", "The remaining notes are on the crystal's structure and ground state.", "In our tests on oxides of divalent Mn or Ni, the gap in r²SCAN with a U was mostly too narrow, by up to 1.8 eV.", "r²SCAN+U can choose the wrong magnetic order, or give one to a crystal that really has none."], "structure": {"cell": {"a": 5.559, "c": 8.035}, "sites": [["Sr", "4d", 0, 0.5, 0.25], ["Ni", "2a", 0, 0, 0], ["Te", "2b", 0, 0, 0.5], ["O", "4e", 0, 0, 0.2603], ["O", "8h", 0.2179, 0.3005, 0]], "relaxed_in": "r²SCAN+U (U = 2.4 eV on Ni)", "starting_structure": "a calculated one from the Materials Project"}, "values": {"mean_charges_e": {"Sr": 1.64, "Ni": 1.41, "Te": 3.43, "O": -1.35}, "mean_basin_volumes_Å3": {"Sr": 15.7, "Ni": 8.6, "Te": 8.1, "O": 12.7}}, "ground_state": {"method": "r²SCAN+U", "program": "our DFT code", "energy_above_hull_meV_per_atom": 0, "magnetic_order": "antiferromagnetic"}, "run_times": {"this_property": ["Our DFT code, r²SCAN+U single point with Bader charges (20 atoms, 150 k-points, spin-polarised): 26 s on 16 vCPUs (AMD EPYC)."]}}